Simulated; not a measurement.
{"formula": "Ti5Sb3Se", "space_group": "P6_3/mcm", "property": "Mössbauer parameters", "of": {"nucleus": "121Sb"}, "method": {"name": "r²SCAN", "program": "dft", "known_error": "In our tests its isomer shifts missed 16 measured ones by 0.5 mm/s on average, and its quadrupole couplings missed 83 measured ones of various elements, three of them Sb's, by 10% in the median."}, "notes": ["The parameters are for atoms at rest. Velocities are for the γ ray of 37.13 keV. The coupling is eQVzz, for the ground level's tabulated quadrupole moment Q of −543 mb (Stone, IAEA, INDC(NDS)-0833, 2021).", "The hyperfine field rests on the calculated magnetic order, leaves out its orbital and dipolar parts, and isn't given as a value. At Sb in Pd₂MnSb it was 15% too large (Phys. Rev. C 13, OSTI 7362589).", "The isomer shift is against InSb, from the density at the nucleus by a straight line that is fitted to the measured shifts of 16 sites. In our tests that line put InSb itself at +0.47 mm/s, and not at zero. How well it ranks similar crystals hasn't been tested.", "Spin–orbit coupling is left out, which can move the gradients at and beside Sb. In our tests it moved some heavy elements' by next to nothing, and Bi's in Bi₂Se₃ by over half.", "The gradients are those of the magnetic state, whose order, uneven filling of the orbitals or slight distortion can give a site a gradient or an asymmetry that the structure's symmetry forbids."], "caution": "The crystal's structure or ground state is in some doubt; see the notes after the results.", "structure": {"cell": {"a": 8.089, "c": 5.842}, "sites": [["Ti", "4d", "1/3", "2/3", 0], ["Ti", "6g", 0.2599, 0, 0.25], ["Sb", "6g", 0.6021, 0, 0.25], ["Se", "2b", 0, 0, 0]], "relaxed_in": "r²SCAN", "starting_structure": "a guess, made by putting other elements into another crystal's structure, and relaxing or resizing it with learned potentials"}, "values": {"sites": {"Sb": {"isomer_shift_mm_per_s": 1.7, "quadrupole_coupling_mm_per_s": -7.06, "Vzz_1e21_V_per_m2": 16.1, "asymmetry": 0.07, "Vzz_axis": "along c", "contact_hyperfine_field_T": null}}}, "ground_state": {"method": "r²SCAN", "program": "dft", "energy_above_hull_meV_per_atom": 64, "magnetic_order": "ferromagnetic", "kind_of_order_is_decided_in_this_method": false}, "notes_on_the_results": {"notes": ["At Sb the calculation gives a contact hyperfine field of +0.7 T, counted as positive along the crystal's net spin moment.", "By Löwdin's projections, Sb's valence shell holds 1.55 s and 3.80 p electrons, of which the p orbital along the axis of Vzz holds 1.20 electrons, and the two across it 1.30 each on average. These counts move charge from anions to cations, so they compare only between sites with like neighbours, and to about 0.03 electron. In our tests an imbalance of under 0.2 electron followed the gradient poorly. In a few test crystals an s electron was worth about −19 mm/s of shift, and a p electron +1.", "The remaining notes are on the crystal's structure and ground state.", "The magnetic order is undecided, since the lowest states are too close to rank with confidence. DFT often gives a metal weak moments that the real one lacks, so this one's may not be real."]}, "run_times": {"this_property": ["r²SCAN single point with electric field gradients, 2 runs (18 atoms, spin-polarised): 75 s (324 k-points) and 1.9 min (704 k-points) on 16 vCPUs (Intel Xeon).", "r²SCAN single point (18 atoms, 324 k-points, spin-polarised): 2.0 min on 16 vCPUs (Intel Xeon).", "Together these used 83 vCPU-minutes."]}}